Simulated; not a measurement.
{"formula": "Zr2Se", "space_group": "P4/nmm", "property": "optical response and colour of a metal", "method": {"name": "r²SCAN", "program": "dft", "known_error": "In our tests on 21 metals, its reflectance near 633 nm missed the measured one by 4 percentage points in the median, but by 19 to 28 in copper, TiN and AuAl₂, and in an earlier test by 38 in VN."}, "notes": ["The spectrum is that of independent particles, without local fields or spin–orbit coupling. The free electrons' damping isn't calculated, but taken as 0.1 eV. The transitions between bands are smeared by 0.1 eV, and their lifetimes, which would smooth peaks and dips, are left out.", "A reflectance is a flat surface's at normal incidence, and the colour is that of its mirror reflection in daylight. They and ε are means over polarisations. The film is free-standing and has that mean ε, and the sunlight is AM1.5G. The sphere is far smaller than the wavelength, and a value for a range is a mean over photon energy. The dip is the lowest clear local minimum from 390 to 750 nm, and its place is only rough.", "These are the figures of the magnetic order that is given, and can change much with that order. The plasma energy and colour can be far off if the moments are false.", "The lowest plasmon is taken as the first energy at which ε₁ rises through zero with an ε₂ under 2, or under 5 if that zero is sharp. The strongest peak of energy loss can lie far higher. Over 8 eV ε₁ often grazes zero, so the plasmon can be many eV wide, and another zero could have counted. Its energy hasn't been tested against measurement.", "The remaining notes are on the crystal's structure and ground state.", "r²SCAN can give a metal moments that are too large, or that the real one lacks, and can choose the wrong order."], "caution": "The crystal's structure or ground state is in some doubt; see the notes after the results.", "values": {"unscreened_plasma_energy_of_free_electrons_eV": 3.3, "least_unscreened_plasma_energy_over_polarisations_eV": 1.78, "polarisation_of_plasmon_and_onset": "across c", "lowest_plasmon_eV": 18.29, "interband_onset_eV": null, "reflectance_percent": {"450 nm": 45, "550 nm": 49, "633 nm": 47, "650 nm": 46}, "permittivity_at_633_nm": {"ε1": 5.8, "ε2": 17}, "dip_in_reflectance": {"wavelength_nm": 390, "reflectance_percent": 37}, "interband_ε2": {"0.5 eV": 12, "0.75 eV": 17, "1 eV": 28, "1.25 eV": 25, "1.5 eV": 20, "2 eV": 17, "3 eV": 10, "5 eV": 8.9}, "colour_CIELAB": {"L*": 75, "a*": -1, "b*": 4, "C*": 4}, "sunlight_absorbed_by_an_opaque_piece_percent": 50, "daylight_through_a_10_nm_film_percent": 27, "width_of_hyperbolic_range_eV": 0.13, "absorption_of_a_small_sphere_in_water_um2_per_um3": {"400 to 700 nm": 16, "700 to 1350 nm": 5.5}, "mean_interband_ε2_from_800_to_2500_nm": 21}, "structure": {"origin_choice": 2, "cell": {"a": 3.73, "c": 9.319}, "sites": [["Zr", "2c", 0.25, 0.25, 0.0753], ["Zr", "2c", 0.25, 0.25, 0.714], ["Se", "2c", 0.25, 0.25, 0.3774]], "relaxed_in": "r²SCAN", "starting_structure": "a calculated one from the Alexandria database"}, "ground_state": {"method": "r²SCAN", "program": "dft", "energy_above_hull_meV_per_atom": 72, "magnetic_order": "ferromagnetic", "kind_of_order_is_decided_in_this_method": false}, "notes_on_the_results": {"notes": ["The free electrons' plasma energy is 3.30 eV (3.8 across c and 1.8 along c). The plasmon is given for light polarised across c, where the crystal conducts best. That polarisation's ε₁ first rises through zero at 0.71 eV, but with an ε₂ of 21 that is too damped to count as a plasmon. The lowest zero that is sharp, or has little loss, is the plasmon at 18.29 eV.", "Up to 8 eV, the mean ε₂ of the transitions between bands has local peaks of 28 at 1.1 eV and 13 at 3.6 eV. For light polarised across c, the ε₂ of the transitions between bands is already over 1 at 0.3 eV, the lowest energy that is looked at, so no onset is given. A clear window, in which it stays under 1 just above the plasmon, is looked for only where the plasmon lies under 5 eV.", "At 633 nm, depending on the polarisation, it reflects 50% across c and 41% along c, a contrast of 9 points.", "The absorption of a small sphere of it in water has no strong, clear peak between 0.5 and 5 eV, but rises to 52 μm² per μm³ by 5 eV. The sphere's plasmon needs ε₁ near −3.5 and a small ε₂.", "From 0.38 eV to 0.51 eV the crystal is hyperbolic: ε₁ is negative for one polarisation and positive for another, and in both larger in size than ε₂. The loss matters least at 0.42 eV, where ε is −49 + 34i across c and 16 + 11i along c. Its lower end is set by the positive ε₁, and just beyond it ε is 12 + 13i along c. Its upper end is set by the negative ε₁, and just beyond it ε is −24 + 25i across c.", "The remaining notes are on the crystal's structure and ground state.", "The crystal lies 72 meV per atom above another structure of this formula, a measured one (COD 2107069) in space group Pnnm.", "The magnetic order is undecided, since the lowest states are too close to rank with confidence."]}, "run_times": {"this_property": ["r²SCAN single point with independent-particle optics (6 atoms, 784 k-points, 196-point k-mesh for the optics, 100 bands, k·p interpolation between the k-points, spin-polarised): 92 s on 4 vCPUs (Intel Xeon)."]}}